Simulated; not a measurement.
{"formula": "C10H14LiN5O3", "space_group": "P-1", "property": "spin–orbit splittings at the band edges", "method": {"name": "r²SCAN with spin–orbit coupling", "program": "dft", "known_error": "In our tests on 11 semiconductors with no atom heavier than tellurium, r²SCAN's split-off energies were typically 5% under the measured ones (in Carrier and Wei, arXiv:cond-mat/0403409), while its gaps are usually too narrow, and its spin splittings have had only one test against measurement (Sakano et al., arXiv:1205.3005)."}, "notes": ["The bands, and so the gap, were made self-consistent with spin–orbit coupling, with no atom moved.", "The crystal has an inversion, which with time reversal keeps every level twofold, so no band's spins are split.", "Coordinates of k are in the reciprocal axes of the conventional cell.", "The remaining notes are on the crystal's structure and ground state.", "In a crystal of molecules, the gap in r²SCAN+rVV10 was typically 35 to 45% narrower than by G₀W₀ in our tests."], "structure": {"cell": {"a": 9.163, "b": 9.127, "c": 9.356, "alpha": 106.6, "beta": 111.23, "gamma": 103.66}, "sites": [["Li", "2i", 0.0402, 0.2899, 0.467], ["C", "2i", 0.0659, 0.0298, 0.8062], ["C", "2i", 0.1561, 0.5919, 0.217], ["C", "2i", 0.1766, 0.4654, 0.2694], ["C", "2i", 0.2088, 0.9699, 0.8483], ["C", "2i", 0.2236, 0.656, 0.1247], ["C", "2i", 0.2195, 0.0696, 0.4033], ["C", "2i", 0.2714, 0.3698, 0.2412], ["C", "2i", 0.3404, 0.2191, 0.5642], ["C", "2i", 0.3454, 0.3916, 0.8095], ["C", "2i", 0.3479, 0.8343, 0.722], ["O", "2i", 0.0846, 0.1111, 0.3143], ["O", "2i", 0.2055, 0.8812, 0.6933], ["O", "2i", 0.2423, 0.2736, 0.6399], ["N", "2i", 0.0234, 0.5676, 0.3614], ["N", "2i", 0.0589, 0.6518, 0.2765], ["N", "2i", 0.0916, 0.4542, 0.3598], ["N", "2i", 0.2836, 0.7104, 0.0522], ["N", "2i", 0.3546, 0.2977, 0.2171], ["H", "2i", 0.0548, 0.0891, 0.9195], ["H", "2i", 0.0867, 0.1187, 0.7513], ["H", "2i", 0.1691, 0.9663, 0.4316], ["H", "2i", 0.1957, 0.8882, 0.9127], ["H", "2i", 0.2609, 0.4224, 0.859], ["H", "2i", 0.2837, 0.0337, 0.328], ["H", "2i", 0.3295, 0.0757, 0.9305], ["H", "2i", 0.3412, 0.7729, 0.6002], ["H", "2i", 0.3459, 0.7495, 0.7842], ["H", "2i", 0.4094, 0.3193, 0.5423], ["H", "2i", 0.4217, 0.3385, 0.883], ["H", "2i", 0.4291, 0.5033, 0.8156], ["H", "2i", 0.4321, 0.1845, 0.6472], ["H", "2i", 0.4658, 0.9437, 0.7999]], "relaxed_in": "r²SCAN+rVV10", "starting_structure": "a measured one from the Crystallography Open Database"}, "values": {"r²SCAN_gap_without_the_coupling_eV": 3.8, "r²SCAN_gap_with_the_coupling_eV": 3.8, "valence_top_at": "zone-boundary point k = (0, 0, 0.5)", "conduction_bottom_at": "zone-boundary point k = (0.5, 0, 0)", "valence_spin_splitting_meV": 0, "valence_spin_splitting_coefficient_α_eV_Å": 0, "conduction_spin_splitting_meV": 0, "conduction_spin_splitting_coefficient_α_eV_Å": 0}, "ground_state": {"method": "r²SCAN+rVV10", "program": "dft", "energy_above_hull_meV_per_atom": 320, "magnetic_order": "none"}, "notes_on_the_results": {"notes": ["Without the coupling, neither edge is a threefold level that lies clear of the other bands, so no split-off energy is given.", "The remaining notes are on the crystal's structure and ground state.", "Its volume ends 6% smaller than in the measured structure from which it began. The calculation leaves out thermal and zero-point expansion."]}, "run_times": {"this_property": ["r²SCAN single point, 2 runs (66 atoms): 14 s (4×4×4 k-mesh) and 17 s (18 k-points) on 16 vCPUs.", "r²SCAN single point with band energies, 2 runs (66 atoms, 18 k-points): 12 s (bands at 22 k-points) and 20 s (bands at 76 k-points) on 16 vCPUs (AMD EPYC).", "r²SCAN+SOC single point with band energies (66 atoms, 18 k-points, with a search for the band edges over many further k-points): 43 s on 16 vCPUs (Intel Xeon).", "Together these used 28 vCPU-minutes."]}}